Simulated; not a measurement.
{"formula": "Y2Si2O7", "space_group": "C2/m", "property": "point defect", "of": {"defect": "Cl on O's site", "site": ["O", "2c", 0, 0, 0.5]}, "method": {"name": "r²SCAN supercell at one k-point, searched from several starting structures in PBEsol, relaxed in VASP, given its energies by single points in our DFT code, corrected for its size, and set against HSE06's band edges", "program": "VASP 6.6.1 for the supercells' structures, with our DFT code for their energies, our DFT code for the band edges and the permittivity, and pydefect 0.10.1 for the correction", "known_error": "Twenty donors' levels were 0.15 eV from measured ones on average, but the seven deeper than 0.1 eV were 0.4 off and the worst 1.4; formation energies were 0.5 eV off for Schottky and Frenkel pairs, nearly all in halides, and a like calculation of neutral oxygen vacancies was 0.8 eV off. All those tests but the oxygen vacancies' had VASP's energies for the supercells, and not our DFT code's. The cells weren't relaxed again in our DFT code, which would usually change the energies only slightly."}, "notes": ["A charge more negative than −1 would be unusual for this defect, and isn't counted. Its last electrons may be trapped on the host's atoms beside it. Whether a charge more negative than −1 is stable isn't known, since that turns on an energy that this method can't give.", "The remaining notes are on the crystal's structure and ground state.", "The gap in r²SCAN is typically 20 to 30% too narrow, by our tests."], "caution": "Some of these results are doubtful; see the notes after them.", "structure": {"cell": {"a": 6.884, "b": 8.992, "c": 4.732, "beta": 101.8}, "sites": [["Y", "4g", 0, 0.3065, 0], ["Si", "4i", 0.2179, 0, 0.4128], ["O", "2c", 0, 0, 0.5], ["O", "4i", 0.3798, 0, 0.7144], ["O", "8j", 0.2357, 0.1489, 0.2224]], "relaxed_in": "r²SCAN", "starting_structure": "a measured one from the Crystallography Open Database"}, "values": {"host_band_gap_eV": 6.59, "stable_charges": [1, -1], "further_charges_may_be_stable": true, "transition_levels": [{"charges": "+1/-1", "above_valence_band_eV": 5.86, "below_conduction_band_eV": 0.73}], "formation_energy_with_fermi_level_at_valence_band_top_eV": {"+1": -2.25, "-1": 9.47}, "formation_energy_with_fermi_level_in_mid_gap_eV": 1.05, "growth_for_these_energies": {"favours_the_defect": "most", "chemical_potentials_from_elements_at_0_K_eV": {"Cl": -2.62, "O": -4.53}, "in_equilibrium_with": ["elemental Si", "solid SiO₂ from the Materials Project", "solid Y₃Si₂O₈Cl from the Materials Project"]}}, "ground_state": {"method": "r²SCAN", "program": "our DFT code", "energy_above_hull_meV_per_atom": 0, "magnetic_order": "none"}, "notes_on_the_results": {"notes": ["Charges from +1 to −3 were calculated, in a supercell of 66 atoms whose images lie 9.5 Å apart. There, at one mean-value k-point, away from Γ, VASP relaxed 19 defect structures with PBEsol, and then, with r²SCAN, the best at each charge that the defect held. A relaxation stops, often at its first step in the second functional, once it is predicted to gain under 4 meV more in the first or 8 meV in the second, and that gain is counted. One that runs out of steps may have up to 50 meV left. The size correction (after Kumagai and Oba) uses a static permittivity of 8.1 to 9.4 by axis. Of three sites it is on the one that is lowest at a charge of +1, by 0.55 and 0.97 eV in PBEsol. Its other charges were started only there, and on another site its levels may differ.", "Aligned by the mean electrostatic potential, HSE06's valence-band top lies 0.82 eV below r²SCAN's, and its conduction-band bottom 0.33 eV above r²SCAN's, whose gap is 5.44 eV with the supercell's settings. Unless it is said below, a deep level stays put while those edges move, so its depth changes by that edge's shift.", "The formation energies and levels are from single points in our DFT code with r²SCAN, at the same k-point, on the structures that VASP relaxed: the perfect cell's and the defect's at charges of +1, 0, −1, −2 and −3, and also as the trapped electron distorts it. The elements' energies are our DFT code's too, as the chemical potentials are. The structures, the spins, the orbitals that decide which states count and the relaxation that follows a capture are VASP's. So are r²SCAN's own gap and band edges above.", "The level (+1/−1) takes more than one electron at once (negative U), and there the charge 0 lies 0.16 eV higher with its electron self-trapped (and its self-interaction taken out).", "At a charge of +1, it has 2 Si at 2.59 Å, 6 O at 2.78 to 3.11 Å and 2 Y at 3.09 Å, where O had 2 Si at 1.64 Å and 6 O at 2.60 to 2.65 Å, and lies 0.6 Å off the site, and 2 Si atoms have moved 0.9 Å away from the defect's site. At a charge of −1, it has 2 Y at 2.54 Å, 6 O at 2.57 to 2.88 Å and 2 Si at 2.58 to 2.61 Å, where O had 2 Si at 1.64 Å and 2 O at 2.65 Å, and lies 2.0 Å off the site. At a charge of −2, with one unpaired electron and 49% of the atoms' spin on two Si, it has 2 Y at 2.57 Å, 2 Si at 2.59 Å and 8 O at 2.64 to 3.11 Å, where O had 2 Si at 1.64 Å and 4 O at 2.60 to 2.65 Å, and lies 1.8 Å off the site. At a charge of −3, it has 2 Y at 2.57 Å, 2 Si at 2.63 Å and 6 O at 2.67 to 3.05 Å, where O had 2 Si at 1.64 Å and 4 O at 2.60 to 2.65 Å, and lies 1.7 Å off the site.", "The following capture's numbers are only for information, and aren't settled, since one of its two states is never stable. At a charge of 0 the defect can capture a hole from the valence-band top, which frees 6.02 eV. The atoms then move, by 4.1 amu^½ Å in mass-weighted distance, and give 1.26 eV to phonons, so the emission peaks at 4.76 eV. Of that relaxation, 0.41 eV is the correction for the cell's size, mostly for the ions' polarisation beyond it. The motion and its forces are only those within the cell. By the forces that set off that motion, the phonons' mean energy is 53 meV, and so the Huang–Rhys factor is 24. That makes the band 0.61 eV wide at half its height in the cold, and 0.69 eV at 300 K. The two states' parabolas cross 4.5 eV up, which is the classical barrier to capture without light. Any error in HSE06's gap passes into these energies. This capture is at the level (+1/0), 6.02 eV above the valence-band top and 0.58 eV below the conduction-band bottom. That isn't among the levels above, since the state at a charge of 0 misses being stable by 0.16 eV where it comes nearest. In that state the electron traps itself. It is shared by two Y, which close from 4.53 to 4.12 Å and hold 41% and 36% of its orbital. Farther out, two O at 3.24 to 3.64 Å move most, by 0.25 to 0.33 Å.", "At a charge of −1 and −3 at least one starting structure didn't settle, or rearranged the whole cell, and is left out.", "These numbers aren't settled, and are only for information. With the Fermi level at the valence-band top, the formation energy came out at 15.63 eV at a charge of −2 and 21.93 eV at −3. Counted from the valence-band top, the runs put the level (−1/−2) at 6.17 eV and the level (−2/−3) at 6.29 eV.", "With the Fermi level at the valence-band top, the formation energy is 3.77 eV at a charge of 0. By these runs that charge is never stable.", "Cl₂ and O₂ are taken as no richer than at 1000 K and 1 bar, and all else is at 0 K. With the Fermi level less than 2.25 eV above the valence-band top its energy is below zero, so it would form until it had pushed the Fermi level back.", "At a charge of −1 it has moved so far that it is really an interstitial beside a vacancy. Only the nearest neighbours are listed, so longer bonds may be left out. HSE06 often makes so wide a gap too narrow, by a few tenths of an eV or, in the widest, by over 2 eV, so levels may lie further from one edge or both than is given, and one just inside the true gap may be missed. The edges' error also passes into the formation energies of charged states, and of those with a shallow or localised carrier."]}, "run_times": {"this_property": ["Our DFT code, r²SCAN single point, 8 runs: from 4 s (11 atoms, 75 k-points) to 43 s (66 atoms, 1 k-point, spin-polarised, charged cell) on 4 vCPUs, summing to 3.1 min.", "Our DFT code, HSE06 single point with band energies (11 atoms, 36 k-points, bands at 2 k-points): 18 s on 16 vCPUs (AMD EPYC).", "Our DFT code, r²SCAN single point with band energies, 2 runs (11 atoms, 150 k-points): 4 s (bands at 4 k-points) and 11 s (bands at 16 k-points) on 4 vCPUs.", "Our DFT code, r²SCAN DFPT Γ-point phonons, permittivity and Born charges with their ground state (11 atoms, 75 k-points, 75-point k-mesh for the density and further k-points of its own for the field's response): 20 s on 16 vCPUs (AMD EPYC).", "pydefect, finite-size charge corrections, 28 runs: 2 to 4 s each on 4 vCPUs, summing to 78 s.", "Its runs, timed or not, include those on the perfect crystal, and any on an element, but not those behind its hull of competing phases."]}}